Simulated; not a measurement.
{"formula": "Fe8Co2Zn", "space_group": "C2/m", "property": "magnetic ground state among collinear orders", "method": {"name": "r²SCAN", "program": "dft", "known_error": "On metals of V to Ni other than oxides and halides in our tests, it told rightly whether a magnet has a net moment or is an antiferromagnet in 82 of 96, made strong magnets' net moments 14% too large on average, and gave moments to 13 of 22 that have no magnetic order. Its competing phases and elements may have used any of our builds. Put on one zero, their energies agreed within 0.13 meV per atom in nine of ten, but about one magnetic run in fifty ended in another state."}, "notes": ["The moments are spins alone, and a site's is that within a sphere whose radius is about 0.4 of its atom's shortest bond.", "A label such as Fe1 counts that element's sites, in the structure's order.", "Moments that are too large can reverse the polarisation's sign, as they do in iron.", "r²SCAN puts the magnetic metals Cr, Fe and Co too low in energy beside many of their compounds, so one that has been made can seem unstable, most of all where that element is among its competing phases.", "In our tests r²SCAN made most magnetic metals' net moments too large, a few by over half. A weak moment can be several times too large, and even a large one may not be real."], "caution": "Some of these results are doubtful; see the notes after them.", "structure": {"cell": {"a": 14.611, "b": 2.878, "c": 6.369, "beta": 105.68}, "sites": [["Fe", "4i", 0.0923, 0, 0.4519], ["Fe", "4i", 0.1823, 0, 0.9024], ["Fe", "4i", 0.3593, 0, 0.8176], ["Fe", "4i", 0.4543, 0, 0.2791], ["Co", "4i", 0.2725, 0, 0.3658], ["Zn", "2a", 0, 0, 0]], "relaxed_in": "r²SCAN", "starting_structure": "a calculated one from the Alexandria database"}, "values": {"magnetic_order": "ferromagnetic", "kind_of_order_is_decided_in_this_method": true, "net_moment_μB_per_formula_unit": 24.91, "magnetisation_T": 2.25, "site_moments_μB": {"Fe1": 2.79, "Fe2": 2.82, "Fe3": 2.83, "Fe4": 2.77, "Co": 1.98, "Zn": -0.09}, "spin_polarisation_at_fermi_level_percent": -33, "list_of_orders": [{"order": "parallel spins", "energy_meV_per_magnetic_atom": 0}, {"order": "spins opposed in none of the Co–Fe3 pairs at 2.43 Å, none of the Co–Co pairs at 2.46 Å, half of the Fe1–Fe4 pairs at 2.48 Å, none of the Fe2–Fe4 pairs at 2.48 Å and none of the Fe2–Fe2 pairs at 2.49 Å", "energy_meV_per_magnetic_atom": 100}, {"order": "spins opposed in none of the Co–Fe3 pairs at 2.43 Å, none of the Co–Co pairs at 2.46 Å, none of the Fe1–Fe4 pairs at 2.48 Å, none of the Fe2–Fe4 pairs at 2.48 Å and all of the Fe2–Fe2 pairs at 2.49 Å", "energy_meV_per_magnetic_atom": 128}, {"order": "spins opposed in all of the Co–Fe3 pairs at 2.43 Å, all of the Co–Co pairs at 2.46 Å, none of the Fe1–Fe4 pairs at 2.48 Å, none of the Fe2–Fe4 pairs at 2.48 Å and all of the Fe2–Fe2 pairs at 2.49 Å", "energy_meV_per_magnetic_atom": 173}, {"order": "Co opposed to Fe (spins opposed in all of the Co–Fe3 pairs at 2.43 Å, none of the Co–Co pairs at 2.46 Å, none of the Fe1–Fe4 pairs at 2.48 Å, none of the Fe2–Fe4 pairs at 2.48 Å and none of the Fe2–Fe2 pairs at 2.49 Å) (1.2 μB on Co)", "energy_meV_per_magnetic_atom": 241}]}, "ground_state": {"method": "r²SCAN", "program": "dft", "energy_above_hull_meV_per_atom": 46}, "notes_on_the_results": {"notes": ["By their coarse meshes of k-points, the list's energies can be several meV off.", "The polarisation is averaged over about 0.1 eV, and is negative since it favours the minority spin.", "This is the lowest state found from 47 collinear starts. The list's distances and energies, per Fe or Co atom, are from rougher runs with fewer k-points, on the structure relaxed from parallel spins. With the two compared states relaxed and with the full k-points, the best other state lies 93 meV per Fe or Co atom higher. The list leaves out further states, from +138 up."]}}